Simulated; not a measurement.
{"formula": "FeSnCl4", "space_group": "P2_1/c", "property": "Mössbauer parameters", "of": {"nucleus": "119Sn"}, "method": {"name": "r²SCAN+rVV10", "program": "dft", "known_error": "In our tests its isomer shifts missed 27 measured ones by 0.12 mm/s on average, and its splittings were typically a quarter off, and too large for tin(II)."}, "notes": ["The parameters are for atoms at rest. Velocities are for the γ ray of 23.87 keV. They are calculated without the U, on the structure and in the magnetic order that r²SCAN+U+rVV10 gave. The splitting has the sign of eQVzz, for the excited level's tabulated quadrupole moment Q of −132 mb (Stone, IAEA, INDC(NDS)-0833, 2021).", "The hyperfine field rests on the calculated magnetic order, leaves out its orbital and dipolar parts, and isn't given as a value. At Sb in Pd₂MnSb it was 15% too large (Phys. Rev. C 13, OSTI 7362589).", "The isomer shift is against CaSnO₃ or SnO₂, from the density at the nucleus by a straight line that is fitted to the measured shifts of 27 sites. How well it ranks similar crystals hasn't been tested.", "Spin–orbit coupling is left out, which can move the gradients at and beside Sn. In our tests it moved some heavy elements' by next to nothing, and Bi's in Bi₂Se₃ by over half.", "The gradients are those of the magnetic state, whose order, uneven filling of the orbitals or slight distortion can give a site a gradient or an asymmetry that the structure's symmetry forbids.", "The remaining notes are on the crystal's structure and ground state.", "In our tests on five chlorides and bromides, the gap in r²SCAN with a U was up to 1.5 eV too narrow.", "r²SCAN+U+rVV10 can choose the wrong magnetic order, or give one to a crystal that really has none."], "caution": "The crystal's structure or ground state is in some doubt; see the notes after the results.", "structure": {"cell": {"a": 6.462, "b": 6.098, "c": 15.974, "beta": 107}, "sites": [["Fe", "4e", 0.0922, -0.2397, 0.0636], ["Sn", "4e", 0.34, 0.7791, 0.8271], ["Cl", "4e", -0.0515, 0.4213, 0.3009], ["Cl", "4e", 0.1228, 0.5679, -0.073], ["Cl", "4e", 0.4449, 0.6072, 0.1623], ["Cl", "4e", 0.2609, 0.0708, 0.0206]], "relaxed_in": "r²SCAN+U+rVV10 (U = 2.5 eV on Fe)", "starting_structure": "a calculated one from the Alexandria database"}, "values": {"sites": {"Sn": {"isomer_shift_mm_per_s": 4.09, "quadrupole_splitting_mm_per_s": 0.71, "Vzz_1e21_V_per_m2": -8.45, "asymmetry": 0.31, "Vzz_axis": "at 24° to its shortest bond (to Cl)", "contact_hyperfine_field_T": null}}}, "ground_state": {"method": "r²SCAN+U+rVV10", "program": "dft", "energy_above_hull_meV_per_atom": 26, "magnetic_order": "antiferromagnetic", "kind_of_order_is_decided_in_this_method": false}, "notes_on_the_results": {"notes": ["At Sn the calculation gives a contact hyperfine field of size 4.9 T.", "By Löwdin's projections, Sn's valence shell holds 1.93 s and 1.32 p electrons, of which the p orbital along the axis of Vzz holds 0.49 electrons, and the two across it 0.42 each on average. These counts move charge from anions to cations, so they compare only between sites with like neighbours, and to about 0.03 electron. In our tests an imbalance of under 0.2 electron followed the gradient poorly. In a few test crystals an s electron was worth about +3.6 mm/s of shift, and a p electron −0.4.", "The remaining notes are on the crystal's structure and ground state.", "The crystal's relaxation moved far from the starting structure.", "The magnetic order is undecided, since the lowest states are too close to rank with confidence.", "The pattern of the opposed spins is in doubt, since the order that was lowest in rougher runs seems to lack a change of structure by which the ground state gained. The gap depends on the order: in r²SCAN+U+rVV10 and on the same k-points, another state, with a net moment of 4.0 μB per formula unit, has a gap that is 0.10 eV narrower.", "The electrons with a U may settle in several states, and this is the lowest that a search found in this cell."]}, "run_times": {"this_property": ["r²SCAN+rVV10 single point, 3 runs (24 atoms, spin-polarised): from 61 s (16 k-points) to 4.5 min (60 k-points) on 16 vCPUs, summing to 8.8 min.", "r²SCAN+rVV10 single point with electric field gradients (24 atoms, 60 k-points, spin-polarised): 5.3 min on 16 vCPUs (Intel Xeon).", "Together these used 3.8 vCPU-hours."]}}